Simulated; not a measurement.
{"formula": "Gd4Zr3O12", "space_group": "P1", "property": "spontaneous polarisation and its reversal", "method": {"name": "r²SCAN, by the Berry phase along a path from a relaxed non-polar structure, at 0 K", "program": "The DFT code, with our own scripts for that structure, the path, the branch and the barrier", "known_error": "In our tests on 22 ferroelectric phases, the polarisation at 0 K was typically 28% from the one measured at finite temperature and usually too high, by half or more in all five with barriers under 5 meV per atom. At worst it was 6.6 times the measured one in SrBi₂Ta₂O₉ and 3.5 times in Sn₂P₂S₆, or 1.9 and 2.3 times other published values, which we took up only after seeing those misses. No measurement tests the barrier or the field."}, "notes": ["The polarisation by this route is the change from the reference, a non-polar structure halfway to the reversed crystal, on the one branch that the Berry phase follows over 7 points of a path from there to the crystal, which are interpolated and not relaxed. It is the charge that this route carries, and one that moves other atoms, or turns whole molecules, can give another size or the opposite sign.", "The components add as vectors along the cell's oblique axes, and so aren't projections.", "The reference was relaxed with its symmetry held, and is given with its own axes, origin and order of sites.", "The shifts of the crystal's sites run from the reference to the crystal, and are measured from the mean of the O atoms.", "The reference is the top of the path. Another route could be easier.", "The ideal field comes from the path's steepest slope of the energy against the polarisation, with the whole crystal turning over at once. Real crystals switch at far lower fields, by moving the walls between domains, if they don't break down first.", "Of six far references that were found, DFT was given only the two that a learned potential, PET-OMat, chose after relaxing each itself. No value here is the potential's.", "Beside a near reference, a far one is taken for the top of the polar well only where a firm path with a low barrier leads to it.", "The remaining notes are on the crystal's structure and ground state.", "The gap in r²SCAN is typically 20 to 30% too narrow, by our tests.", "r²SCAN can choose the wrong magnetic order, or give one to a crystal that really has none."], "caution": "Some of these results are doubtful; see the notes after them.", "structure": {"cell": {"a": 6.436, "b": 6.451, "c": 6.45, "alpha": 98.64, "beta": 99.85, "gamma": 99.16}, "sites": [["Gd", "1a", 0, 0, 0], ["Gd", "1a", 0.0926, 0.558, 0.254], ["Gd", "1a", 0.5329, 0.3015, 0.1723], ["Gd", "1a", 0.6974, 0.8347, 0.4734], ["Zr", "1a", 0.2514, 0.0898, 0.5564], ["Zr", "1a", 0.3866, 0.6921, 0.8578], ["Zr", "1a", 0.7775, 0.3944, 0.7242], ["O", "1a", 0.0728, 0.6033, 0.895], ["O", "1a", 0.2147, 0.2568, 0.302], ["O", "1a", 0.322, 0.7774, 0.5518], ["O", "1a", 0.3385, 0.0048, 0.9349], ["O", "1a", 0.4441, 0.3763, 0.7714], ["O", "1a", 0.4631, 0.6404, 0.1716], ["O", "1a", 0.5698, 0.1387, 0.4783], ["O", "1a", 0.7074, 0.7452, 0.8079], ["O", "1a", 0.8141, 0.5067, 0.4468], ["O", "1a", 0.8194, 0.2851, 0.0212], ["O", "1a", 0.9794, 0.1396, 0.6794], ["O", "1a", 0.988, 0.8807, 0.3076]], "relaxed_in": "r²SCAN", "starting_structure": "a guess, made by putting other elements into another crystal's structure, and relaxing or resizing it with learned potentials"}, "values": {"spontaneous_polarisation_μC_per_cm2": null, "switching_barrier_upper_bound_meV_per_atom": 85.5, "polar_well_depth_upper_bound_meV_per_atom": 85.5, "ideal_switching_field_upper_bound_MV_per_cm": 41.8, "polarisation_by_this_route_μC_per_cm2": 37.4, "its_components_along_the_axes_μC_per_cm2": {"a": -33.8, "b": 4.4, "c": -19.8}, "quanta_between_branches_μC_per_cm2": {"a": 40.3, "b": 40.4, "c": 40.4}, "shifts_along_the_polarisation_Å": {"Gd1": 0.11, "Gd2": 0.24, "Gd3": 0.43, "Gd4": 0.0, "Zr1": 0.16, "Zr2": 0.31, "Zr3": 0.42, "O1": 0.21, "O2": 0.15, "O3": -0.03, "O4": 0.19, "O5": -0.63, "O6": 0.2, "O7": 0.25, "O8": 0.11, "O9": 0.3, "O10": 0.07, "O11": 0.14, "O12": -0.95}, "reference_band_gap_eV": 3.66, "reference_energy_above_the_crystal_meV_per_atom": 85.5, "reference_structure": {"space_group": "P-1", "cell": {"a": 6.327, "b": 6.516, "c": 6.579, "alpha": 101.39, "beta": 97.83, "gamma": 96.44}, "sites": [["Gd", "2i", 0.1369, 0.2709, 0.5309], ["Gd", "2i", 0.419, 0.8376, 0.7387], ["Zr", "1a", 0, 0, 0], ["Zr", "2i", 0.294, 0.5764, 0.1551], ["O", "1c", 0, 0.5, 0], ["O", "1f", 0.5, 0, 0.5], ["O", "2i", 0.1013, 0.0127, 0.7175], ["O", "2i", 0.19, 0.6221, 0.4464], ["O", "2i", 0.2332, 0.2529, 0.1988], ["O", "2i", 0.2957, 0.8619, 0.0567], ["O", "2i", 0.3878, 0.4747, 0.8028]]}}, "ground_state": {"method": "r²SCAN", "program": "dft", "energy_above_hull_meV_per_atom": 10, "magnetic_order": "ferrimagnetic"}, "notes_on_the_results": {"notes": ["The polarisation is given as this route's and not as the crystal's, since the crystal nearly has a centre of symmetry but for the order of its elements. The route takes ions to other sites, and the crystal's own distortion may give far less.", "The path has a gap at every point that was calculated.", "The search went on to far references, which take a large shear, or a shift of over 1.2 Å for some atom or 0.56 Å as a root mean square. Their paths' values are printed only for comparison, since a real crystal may well not switch by so long a route.", "A far one, in space group P-1, lies 10.1 meV per atom below the crystal. Its unrelaxed path's barrier is 460 meV per atom from the crystal's side and 470 from that lower structure's, and it carries 134 μC/cm².", "A far one, in space group P-1, lies 109 meV per atom above the crystal. Its unrelaxed path's barrier is 905 meV per atom, and it carries 192 μC/cm².", "A far reference lies below the crystal, so the crystal is at best metastable.", "The remaining notes are on the crystal's structure and ground state.", "The crystal lies 10 meV per atom above another structure of this formula, one built by analogy with a form of Y₄Zr₃O₁₂, in space group P-1.", "Its opposed Gd moments are equal, as in an antiferromagnet, and it counts as ferrimagnetic only because no symmetry relates their sites."]}, "run_times": {"this_property": ["r²SCAN relaxation, 3 runs (19 atoms, 48 k-points, spin-polarised): from 39 s (7 steps) to 93 s (15 steps) on 16 vCPUs (AMD EPYC), summing to 3.6 min.", "r²SCAN single point, 3 runs (19 atoms, 168 k-points, spin-polarised): 35 to 52 s each on 16 vCPUs (AMD EPYC), summing to 2.3 min.", "r²SCAN single point with band energies, 8 runs (19 atoms, 168 k-points, spin-polarised): from 51 s (bands at 7 k-points) to 2.4 min (bands at 154 k-points) on 16 vCPUs (AMD EPYC), summing to 10 min.", "r²SCAN single point with Berry-phase polarisation, 36 runs (19 atoms, 4×4×4 k-mesh, spin-polarised): 75 s to 2.9 min each on 16 vCPUs, summing to 56 min.", "The learned potential PET-OMat, screening of polarisation-switching paths (19 atoms, 6 paths): 3.3 min on 4 vCPUs (AMD EPYC).", "Together these used 20 vCPU-hours."]}}